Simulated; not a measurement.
{"formula": "MgScTa2N4", "space_group": "P2/m", "property": "orbital make-up of the electronic states", "method": {"name": "r²SCAN, with Löwdin's projections of the states", "program": "our DFT code", "known_error": "In our tests on 61 crystals, our DFT code and VASP agreed within 0.05 eV on a centre and 1 point on a share nine times in ten, but another choice of orbitals often changes a share by 10 to 60% of itself, and typically moves a centre by 0.1 eV, or by 0.3 for an early metal's d and 0.7 for a metal's p."}, "notes": ["Our DFT code projects the states on free atoms' orbitals, made orthogonal by Löwdin's method, and our own script averages over energy, so counts and shares are approximate.", "A shell's centre is the mean energy of the middle 80% of its filled states, over all its element's atoms, and its marks are the means around their 10% and 90% points. Its count includes its share of the bonds, so a formally empty shell has one too.", "What a shell has below the lowest energy that is counted, as in the 2s bands of N, O and F, is left out, so its count can be short.", "Energies are from the Fermi level, and states are counted down to −12 eV. A shell may have gaps between its marks, so its centre is a mean and needn't be a level. Weight in a distant band can pull a mark far out, and the centre too.", "Densities of states are of both spins, and are converged to about 5%, except beside narrow peaks and in dips. Those at the Fermi level are averaged over about 0.1 eV, so beside a steep edge they take in its tail.", "The rest of the states lies in shells that aren't named, such as most elements' outer s, or in no orbital, as between the atoms. Most metals' empty p shells aren't projected on, so their neighbours' counts and shares take in part of that weight.", "The d shell of Sc is wide enough to take in part of the neighbours' states, so its weight in the filled states and at the Fermi level can be too high.", "These states are calculated without spin–orbit coupling, which would split Ta 5d."], "values": {"filled_shells": {"Sc 3d": {"electrons_per_atom": 1.6, "centre_eV": -4.49, "lower_mark_eV": -7.2, "upper_mark_eV": -0.7}, "Ta 5d": {"electrons_per_atom": 3.1, "centre_eV": -4.73, "lower_mark_eV": -7.6, "upper_mark_eV": -0.5}, "N 2p": {"electrons_per_atom": 4.3, "centre_eV": -5.41, "lower_mark_eV": -7.4, "upper_mark_eV": -3.4}}, "states_at_the_fermi_level_per_eV_per_atom": 0.31, "mean_states_per_eV_per_atom_in_ranges_from_the_fermi_level": {"−1.5 to 0 eV": 0.21, "−0.3 to 0 eV": 0.28, "0 to 0.3 eV": 0.32, "0 to 1.5 eV": 0.3}, "shares_at_the_fermi_level_percent": {"Ta 5d": 65, "N 2p": 20, "Sc 3d": 11, "the rest": 4}, "states_at_the_fermi_level_per_eV_per_atom_of_its_element": {"Sc 3d": 0.27, "Ta 5d": 0.81, "N 2p": 0.13}}, "structure": {"cell": {"a": 5.322, "b": 3.076, "c": 5.468, "beta": 108.92}, "sites": [["Mg", "1a", 0, 0, 0], ["Sc", "1e", 0.5, 0.5, 0], ["Ta", "1f", 0, 0.5, 0.5], ["Ta", "1g", 0.5, 0, 0.5], ["N", "2m", 0.244, 0, 0.7457], ["N", "2n", 0.2489, 0.5, 0.2555]], "relaxed_in": "r²SCAN", "starting_structure": "a calculated one from the Alexandria database"}, "ground_state": {"method": "r²SCAN", "program": "our DFT code", "energy_above_hull_meV_per_atom": 119, "magnetic_order": "none"}, "notes_on_the_results": {"notes": ["Within 1.5 eV of the Fermi level the density of states, per eV and atom and averaged over about 0.1 eV, is highest (0.33) at +0.45 eV. Within 1.5 eV of the Fermi level it is lowest (0.11) at the lower end of that range."]}, "run_times": {"this_property": ["Our DFT code, r²SCAN single point with density of states (8 atoms, 588 k-points, 3,549-point k-mesh for the density of states): 32 s on 16 vCPUs (Intel Xeon)."]}}